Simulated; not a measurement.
{"formula": "Sr3P6O6N8", "space_group": "P-3", "property": "point defect", "of": {"defect": "O on N's site", "site": ["N", "6g", 0.0275, 0.3302, 0.3942]}, "method": {"name": "HSE06 supercell at one k-point, with the atoms held where r²SCAN left them after a search in PBEsol, and corrected for its size", "program": "VASP 6.6.1, with our DFT code for the band gap and the permittivities, and pydefect 0.10.1 for the correction"}, "notes": ["Only the nearest neighbours are listed, so longer bonds may be left out.", "The remaining notes are on the crystal's structure and ground state.", "The gap in r²SCAN is typically 20 to 30% too narrow, by our tests."], "caution": "Some of these results are doubtful; see the notes after them.", "values": {"host_band_gap_eV": 6.01, "stable_charges": [1, -1], "transition_levels": [{"charges": "+1/-1", "above_valence_band_eV": 3.55, "below_conduction_band_eV": 2.46}]}, "structure": {"cell": {"a": 7.312, "c": 6.031}, "sites": [["Sr", "1a", 0, 0, 0], ["Sr", "2d", "1/3", "2/3", 0.1158], ["P", "6g", 0.176, 0.3982, 0.6104], ["O", "6g", 0.0739, 0.3641, 0.8387], ["N", "2d", "1/3", "2/3", 0.58], ["N", "6g", 0.0275, 0.3302, 0.3942]], "relaxed_in": "r²SCAN", "starting_structure": "a measured one from the Crystallography Open Database"}, "ground_state": {"method": "r²SCAN", "program": "our DFT code", "energy_above_hull_meV_per_atom": 0, "magnetic_order": "none"}, "notes_on_the_results": {"notes": ["Charges from +1 to −1 were calculated, in a supercell of 69 atoms whose images lie 9.5 Å apart. There, at one mean-value k-point, away from Γ, VASP relaxed 13 defect structures with PBEsol, and then, with r²SCAN, the best at each charge that the defect held. A relaxation stops, often at its first step in the second functional, once it is predicted to gain under 4 meV more in the first or 8 meV in the second, and that gain is counted. One that runs out of steps may have up to 50 meV left. The size correction (after Kumagai and Oba) uses a static permittivity of 9.9 to 12.9 by axis. Of two sites it is on the one that is lowest at a charge of +1, by 1.17 eV in PBEsol. Its other charges were started only there, and on another site its levels may differ.", "VASP then ran HSE06 on three of the defect's structures and on the perfect cell, with the atoms held. Those are the states that were stable in r²SCAN or might become so, and the hybrid hasn't tested any other charge. The valence-band top is the perfect cell's highest level, moved by r²SCAN's step from its k-point to the true top, and the gap of 6.0 eV is HSE06's by our DFT code.", "As the Fermi level rises through the gap, the defect's charge goes from +1 to −1. (+1/−1) lies 3.55 eV above the valence-band top and 2.46 eV below the conduction-band bottom. It takes more than one electron at once (negative U), and there the charge 0 lies 0.67 eV higher.", "Counting from the valence-band top, the study from r²SCAN's energies, in the same gap, has (+1/−1) at 3.50 eV.", "At a charge of +1, it has 2 P at 1.62 Å, where N had 2 P at 1.60 Å. At a charge of −1, it has 1 P at 1.51 Å, where N had 2 P at 1.60 Å (of which 1 P is now 2.66 Å away), and lies 1.0 Å off the site.", "HSE06 often makes so wide a gap too narrow, by a few tenths of an eV or, in the widest, by over 2 eV, so levels may lie further from one edge or both than is given, and one just inside the true gap may be missed."], "on_the_method": {"known_error": "This sort of defect wasn't checked systematically, but donors' levels deeper than 0.1 eV were 0.3 eV from measured ones on average, and anion vacancies' 0.5 eV."}}, "run_times": {"this_property": ["Our DFT code, r²SCAN single point (23 atoms, 4×4×4 k-mesh): 12 s on 4 vCPUs (AMD EPYC).", "Our DFT code, HSE06 single point with band energies (23 atoms, 3×3×3 k-mesh, bands at 2 k-points): 49 s on 16 vCPUs (AMD EPYC).", "Our DFT code, r²SCAN single point with band energies (23 atoms, 80 k-points, bands at 4 k-points): 10 s on 4 vCPUs (AMD EPYC).", "Our DFT code, r²SCAN DFPT Γ-point phonons, permittivity and Born charges with their ground state (23 atoms, 4×4×4 k-mesh, further k-points of its own for the field's response): 53 s on 16 vCPUs (AMD EPYC).", "pydefect, finite-size charge corrections, 14 runs: 2 to 3 s each on 4 vCPUs (AMD EPYC), summing to 37 s.", "Its runs, timed or not, include those on the perfect crystal, and the semilocal search for the defect's structures."]}}